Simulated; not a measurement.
{"formula": "KYP2O6", "space_group": "C2/c", "property": "relaxed structure and formation energy", "method": {"name": "r²SCAN", "program": "dft", "known_error": "On oxides and halides in our tests, it missed measured formation enthalpies by 0.07 eV per atom and volumes by 1% on average. Its competing phases and elements may have used any of our builds. Put on one zero, their energies agreed within 0.13 meV per atom in nine of ten, but about one magnetic run in fifty ended in another state."}, "notes": ["The hull is built from a list of measured and predicted phases of these elements, in the same method. Most of those were relaxed by a learned potential and then loosely by DFT, which in a few left the potential's cell as it was.", "In our tests the cohesive energies of 22 transition metals missed by 0.4 eV per atom on average, and a compound carries its elements' errors in proportion.", "A label such as O1 counts that element's sites, in the structure's order.", "The formation energy is relative to bcc K, hcp Y (ferromagnetic in r²SCAN, unlike the real metal; the moments lower that metal by about 40 meV per Y atom), black P (measured enthalpies usually start from red P or else from white P, which lies higher) and O₂ molecules.", "Our list of phases has no other structure of this formula, so none was compared.", "The gap in r²SCAN is typically 20 to 30% too narrow, by our tests."], "structure": {"cell": {"a": 7.451, "b": 11.131, "c": 8.254, "beta": 93.99}, "sites": [["K", "4e", 0, 0.1024, 0.25], ["Y", "4e", 0, 0.6674, 0.25], ["P", "8f", 0.1267, 0.3766, 0.1872], ["O", "8f", 0.0801, 0.3356, 0.0137], ["O", "8f", 0.1849, 0.5085, 0.2014], ["O", "8f", 0.2345, 0.2074, 0.7264]], "relaxed_in": "r²SCAN", "before_relaxation": {"source": "a calculated one from the Alexandria database", "space_group": "C2/c", "cell": {"a": 7.54, "b": 11.285, "c": 8.455, "beta": 96.41}, "sites": [["K", "4e", 0, 0.0943, 0.25], ["Y", "4e", 0, 0.659, 0.25], ["P", "8f", 0.1238, 0.3699, 0.1888], ["O", "8f", 0.0697, 0.3387, 0.0138], ["O", "8f", 0.1862, 0.4998, 0.2155], ["O", "8f", 0.2374, 0.219, 0.7327]]}}, "values": {"formation_energy_eV_per_atom": -2.763, "energy_above_hull_meV_per_atom": 103, "cohesive_energy_eV_per_atom": 5.64, "band_gap_eV": 5.17, "gap_is_direct": false, "least_direct_gap_eV": 5.37, "density_g_per_cm3": 2.78, "volume_Å3_per_atom": 17.07, "magnetic_order": "none", "dimensions_of_bonding": 3, "is_polar": false, "nearest_neighbours_Å": {"P–O": 1.52, "Y–O": 2.22, "K–O": 2.58}, "neighbours": {"K": "6 O (2 at 2.58, 2 at 2.89 and 2 at 3.33 Å, the nearest two 132° apart) [2 more O at 3.88 Å]", "Y": "6 O (2 at 2.22, 2 at 2.25 and 2 at 2.29 Å) [YO₆ octahedron, angles 79 to 104°]", "P": "3 O (1 at 1.52 and 2 at 1.53 Å) and 1 P at 2.22 Å", "O1": "1 P at 1.52 Å, 1 Y at 2.22 Å and 1 K at 3.33 Å", "O2": "1 P at 1.53 Å, 1 Y at 2.29 Å and 1 K at 2.58 Å", "O3": "1 P at 1.53 Å, 1 Y at 2.25 Å and 1 K at 2.89 Å"}, "shortest_distances_of_other_pairs_Å": {"K–P": 3.25, "K–Y": 3.79}, "lowest_mixture_of_other_formulas": [{"formula": "YPO4", "space_group": "I4_1/amd", "share_of_atoms": 0.489, "formation_energy_eV_per_atom": -3.301, "structure_is_from": "the Materials Project"}, {"formula": "K3Y(PO4)2", "space_group": "P2_1/m", "share_of_atoms": 0.258, "formation_energy_eV_per_atom": -2.826, "structure_is_by_analogy": true}, {"formula": "KPO3", "space_group": "P2_1/c", "share_of_atoms": 0.21, "formation_energy_eV_per_atom": -2.45, "structure_is_from": "the Materials Project"}, {"formula": "KP15", "space_group": "P-1", "share_of_atoms": 0.042, "formation_energy_eV_per_atom": -0.143, "structure_is_from": "the Materials Project"}], "energy_above_that_mixture_meV_per_atom": 103}, "notes_on_the_results": {"notes": ["DFT reaches this structure both by itself and after a learned potential has taken the relaxation's first steps. No distortion of lower symmetry was looked for, except any that an order of spins or orbitals brings, so the crystal may be unstable against one.", "Through its 6 O, Y shares corners with 6 P. Through its 3 O, P shares corners with 3 Y. That count leaves out K.", "No moments survive from a start with parallel spins.", "The band gap is indirect, from a point near k = (0.44, 0.03, −0.41) to Γ. The least direct gap lies at Γ. Here k is in the reciprocal axes of the conventional cell."]}, "run_times": {"relaxation_and_ground_state": ["The learned potential PET-MAD, first guess at the structure, which DFT may not use (20 atoms): 11 s on 4 vCPUs (Intel Xeon).", "r²SCAN single point, 2 runs (20 atoms, spin-polarised): 26 s (30 k-points) and 26 s (24 k-points) on 4 vCPUs (Intel Xeon).", "r²SCAN single point (20 atoms, 128 k-points): 15 s on 16 vCPUs (Intel Xeon).", "r²SCAN relaxation, 2 runs (20 atoms): 7 s (18 k-points, 6 steps) and 21 s (30 k-points, 7 steps) on 16 vCPUs (Intel Xeon).", "r²SCAN single point with band energies (20 atoms, 30 k-points, bands at 77 k-points): 23 s on 16 vCPUs (Intel Xeon).", "r²SCAN single point with band energies, 2 runs (20 atoms, 30 k-points): 21 s (bands at 17 k-points) and 22 s (bands at 22 k-points) on 4 vCPUs (Intel Xeon).", "Together these used 25 vCPU-minutes."]}}